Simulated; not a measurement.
{"formula": "Ru(NH3)4(HSO3)2", "space_group": "P2_1/c", "property": "electric field gradients and quadrupole couplings", "method": {"name": "r²SCAN+rVV10", "program": "dft", "known_error": "In our tests on 74 crystals, 83 quadrupole couplings of various elements lay typically 10% from the measured ones, and within 25% four times in five, though small ones can be far off."}, "notes": ["The gradients are for atoms at rest. Vzz is the tensor's principal value of largest size. A coupling is the size of eQVzz/h, for the isotope's tabulated quadrupole moment Q (Stone, IAEA, INDC(NDS)-0833, 2021). A site's number counts its element's sites in the structure's order.", "Our tests had no ²H, and no ¹⁴N in a molecule. Where water or a CH₃, NH₃ or NH₄ group turns, a measured coupling is an average, and can be far smaller.", "The remaining notes are on the crystal's structure and ground state.", "In a crystal of molecules, the gap in r²SCAN+rVV10 was typically 35 to 45% narrower than by G₀W₀ in our tests."], "caution": "Some of these results are doubtful; see the notes after them.", "values": {"sites": {"Ru": {"Vzz_1e21_V_per_m2": -1.65, "asymmetry": 0.58, "isotope": "101Ru", "quadrupole_coupling_size_MHz": 18.4, "highest_NQR_line_MHz": 5.2}, "O1": {"Vzz_1e21_V_per_m2": 12.4, "asymmetry": 0.23, "isotope": "17O", "quadrupole_coupling_size_MHz": 7.69, "highest_NQR_line_MHz": 2.28}, "O2": {"Vzz_1e21_V_per_m2": 12.3, "asymmetry": 0.24, "isotope": "17O", "quadrupole_coupling_size_MHz": 7.6, "highest_NQR_line_MHz": 2.25}, "O3": {"Vzz_1e21_V_per_m2": -13.6, "asymmetry": 0.99, "isotope": "17O", "quadrupole_coupling_size_MHz": 8.43, "highest_NQR_line_MHz": 2.23}, "N1": {"Vzz_1e21_V_per_m2": -3.76, "asymmetry": 0.06, "Vzz_axis": "at 68° to the line to its nearest atom, an H", "isotope": "14N", "quadrupole_coupling_size_MHz": 1.86, "highest_NQR_line_MHz": 1.42}, "N2": {"Vzz_1e21_V_per_m2": -4.2, "asymmetry": 0.18, "Vzz_axis": "at 69° to the line to its nearest atom, an H", "isotope": "14N", "quadrupole_coupling_size_MHz": 2.07, "highest_NQR_line_MHz": 1.65}, "H1": {"Vzz_1e21_V_per_m2": 3.26, "asymmetry": 0.05, "isotope": "2H", "quadrupole_coupling_size_MHz": 0.225, "highest_NQR_line_MHz": 0.172}, "H2": {"Vzz_1e21_V_per_m2": 3.34, "asymmetry": 0.05, "isotope": "2H", "quadrupole_coupling_size_MHz": 0.231, "highest_NQR_line_MHz": 0.176}, "H3": {"Vzz_1e21_V_per_m2": 2.9, "asymmetry": 0.16, "isotope": "2H", "quadrupole_coupling_size_MHz": 0.2, "highest_NQR_line_MHz": 0.158}, "H4": {"Vzz_1e21_V_per_m2": 3.53, "asymmetry": 0.07, "isotope": "2H", "quadrupole_coupling_size_MHz": 0.244, "highest_NQR_line_MHz": 0.187}, "H5": {"Vzz_1e21_V_per_m2": 3.28, "asymmetry": 0.06, "isotope": "2H", "quadrupole_coupling_size_MHz": 0.227, "highest_NQR_line_MHz": 0.174}, "H6": {"Vzz_1e21_V_per_m2": 3.15, "asymmetry": 0.07, "isotope": "2H", "quadrupole_coupling_size_MHz": 0.218, "highest_NQR_line_MHz": 0.167}, "H7": {"Vzz_1e21_V_per_m2": 3.5, "asymmetry": 0.05, "isotope": "2H", "quadrupole_coupling_size_MHz": 0.242, "highest_NQR_line_MHz": 0.184}, "S": {"Vzz_1e21_V_per_m2": -15.7, "asymmetry": 0.45, "isotope": "33S", "quadrupole_coupling_size_MHz": 26.3, "highest_NQR_line_MHz": 13.6}}}, "structure": {"cell": {"a": 6.148, "b": 6.864, "c": 11.573, "beta": 115.68}, "sites": [["Ru", "2a", 0, 0, 0], ["O", "4e", 0.0507, 0.0956, 0.6425], ["O", "4e", 0.2998, 0.7175, 0.3726], ["O", "4e", 0.3217, 0.6103, 0.0575], ["N", "4e", 0.1735, 0.1878, 0.9176], ["N", "4e", 0.3162, 0.0082, 0.1786], ["H", "4e", 0.0906, 0.1814, 0.3845], ["H", "4e", 0.1776, 0.1194, 0.8404], ["H", "4e", 0.2234, 0.5327, 0.0903], ["H", "4e", 0.3299, 0.1367, 0.2251], ["H", "4e", 0.3469, 0.2193, 0.9808], ["H", "4e", 0.3204, 0.5982, 0.7415], ["H", "4e", 0.4711, 0.501, 0.6673], ["S", "4e", 0.1412, 0.7398, 0.9358]], "relaxed_in": "r²SCAN+rVV10", "starting_structure": "a measured one from the Crystallography Open Database"}, "ground_state": {"method": "r²SCAN+rVV10", "program": "dft", "energy_above_hull_meV_per_atom": 64, "magnetic_order": "none"}, "notes_on_the_results": {"notes": ["By Löwdin's projections, N1's p orbital along the axis of Vzz holds 1.61 electrons, and the two across it 1.36 each on average; N2's p orbital along the axis of Vzz holds 1.61 electrons, and the two across it 1.35 each on average. These counts move charge from anions to cations, so they compare only between sites with like neighbours, and to about 0.03 electron. In our tests such counts followed large changes of a gradient, but not always those of about 10%.", "Where the asymmetry is near 1, Vzz's sign and axis say little."]}, "run_times": {"this_property": ["r²SCAN+rVV10 single point with electric field gradients (54 atoms, 90 k-points): 9 s on 16 vCPUs (AMD EPYC).", "r²SCAN+rVV10 single point (54 atoms, 90 k-points): 29 s on 16 vCPUs (Intel Xeon).", "Together these used 10 vCPU-minutes."]}}